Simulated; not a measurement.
{"formula": "Tl3Mn2ZrSe6", "space_group": "C2/m", "property": "electric field gradients and quadrupole couplings", "method": {"name": "r²SCAN+rVV10", "program": "dft", "known_error": "In our tests on 74 crystals, none a known magnet or with a U, 83 quadrupole couplings lay typically 10% from the measured ones, but small ones can be far off, and in four salts with nearly degenerate d orbitals Fe's Mössbauer splittings were mostly 1.6 to 3 times too large."}, "notes": ["The gradients are for atoms at rest. Vzz is the tensor's principal value of largest size. A coupling is the size of eQVzz/h, for the isotope's tabulated quadrupole moment Q (Stone, IAEA, INDC(NDS)-0833, 2021). A site's number counts its element's sites in the structure's order.", "Spin–orbit coupling is left out, which can move the gradients at and beside Tl. In our tests it moved some heavy elements' by next to nothing, and Bi's in Bi₂Se₃ by over half.", "We haven't compared a gradient at Tl1 and Tl2 with measurement, so the known error doesn't cover it.", "The gradients are those of the magnetic state, whose order, uneven filling of the orbitals or slight distortion can give a site a gradient or an asymmetry that the structure's symmetry forbids. Where it makes a site's atoms differ, the largest is given. An NQR line leaves out the hyperfine field of that order, which would split it.", "The remaining notes are on the crystal's structure and ground state.", "Without a U, r²SCAN+rVV10 can turn an insulating sulfide or selenide with moments into a metal, as r²SCAN did GaV₄S₈ in our tests, though most such metals had no gap in HSE06 either.", "r²SCAN+rVV10 can give a metal moments that are too large, or that the real one lacks, and can choose the wrong order."], "caution": "Some of these results are doubtful; see the notes after them.", "structure": {"cell": {"a": 6.749, "b": 11.699, "c": 7.839, "beta": 106.58}, "sites": [["Tl", "2a", 0, 0, 0], ["Tl", "4g", 0, 0.3364, 0], ["Mn", "4h", 0, 0.1672, 0.5], ["Zr", "2d", 0, 0.5, 0.5], ["Se", "4i", 0.2286, 0, 0.6948], ["Se", "8j", 0.2332, 0.3319, 0.6962]], "relaxed_in": "r²SCAN+rVV10", "starting_structure": "a calculated one from the Alexandria database"}, "values": {"sites": {"Tl1": {"Vzz_1e21_V_per_m2": -8.02, "asymmetry": 0.45}, "Tl2": {"Vzz_1e21_V_per_m2": -8.07, "asymmetry": 0.28}, "Mn": {"Vzz_1e21_V_per_m2": -0.14, "asymmetry": 0.91, "Vzz_axis": "along b", "isotope": "55Mn", "quadrupole_coupling_size_MHz": 1.14, "highest_NQR_line_MHz": 0.306}, "Zr": {"Vzz_1e21_V_per_m2": 0.9, "asymmetry": 0.49, "isotope": "91Zr", "quadrupole_coupling_size_MHz": 3.81, "highest_NQR_line_MHz": 1.1}, "Se1": {"Vzz_1e21_V_per_m2": -7.47, "asymmetry": 0.08}, "Se2": {"Vzz_1e21_V_per_m2": -7.68, "asymmetry": 0.43}}}, "ground_state": {"method": "r²SCAN+rVV10", "program": "dft", "energy_above_hull_meV_per_atom": 20, "magnetic_order": "ferromagnetic"}, "notes_on_the_results": {"notes": ["At Mn, a coarser mesh of k-points changes the gradient by 24%.", "By Löwdin's projections, Mn's d orbitals hold 5.34 electrons, and dxy + dx²−y² − (dxz + dyz)/2 − dz² is −0.01, with z along the axis of Vzz. These counts move charge from anions to cations, so they compare only between sites with like neighbours, and to about 0.03 electron. A positive imbalance makes Vzz more positive, but uneven p orbitals, which aren't counted, often outweigh it.", "At Tl1, Tl2, Zr, Se1 and Se2, a coarser mesh of k-points may change the gradient by up to a quarter, or by 0.04 × 10²¹ V/m² where it is small.", "Where the asymmetry is near 1, Vzz's sign and axis say little.", "The remaining notes are on the crystal's structure and ground state.", "The ground state's Fermi level lies about 0.6 eV below a gap of about 0.5 eV, with 1 hole between them for every 12 atoms."]}, "run_times": {"this_property": ["r²SCAN+rVV10 single point with electric field gradients, 2 runs (12 atoms, spin-polarised): 49 s (360 k-points) and 3.4 min (640 k-points) on 16 vCPUs.", "r²SCAN+rVV10 single point (12 atoms, 384 k-points, spin-polarised): 7.6 min on 16 vCPUs (Intel Xeon).", "Together these used 3.2 vCPU-hours."]}}